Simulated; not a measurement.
{"formula": "PdAuZnAl", "space_group": "P4mm", "property": "Bader charges", "method": {"name": "r²SCAN, with Bader's analysis of the density", "program": "our DFT code", "known_error": "In our tests on over 100 crystals, our DFT code's and VASP's mean charges of an element differed by 0.01 e in the median, and by about 0.3 e at most, in perchlorates, where our DFT code's match a calculation with all the electrons."}, "notes": ["A Bader charge is not an oxidation state: in a salt it's usually smaller, and in an alloy it also counts how the atoms share the space.", "Our own script averages the atoms' charges, and gives any maximum of the density on a bond between two like atoms of a non-metal or metalloid to those atoms.", "Electrons between the atoms, as in an electride, count as an atom's unless the density has a maximum there.", "The values leave out spin–orbit coupling."], "structure": {"cell": {"a": 3.102, "c": 6.198}, "sites": [["Pd", "1a", 0, 0, 0], ["Au", "1a", 0, 0, 0.486], ["Zn", "1b", 0.5, 0.5, 0.7525], ["Al", "1b", 0.5, 0.5, 0.2242]], "relaxed_in": "r²SCAN", "starting_structure": "a calculated one from the Alexandria database"}, "values": {"mean_charges_e": {"Pd": -1.22, "Au": -1.19, "Zn": 0.5, "Al": 1.92}, "mean_basin_volumes_Å3": {"Pd": 19.7, "Au": 22.0, "Zn": 11.7, "Al": 6.3}}, "ground_state": {"method": "r²SCAN", "program": "our DFT code", "energy_above_hull_meV_per_atom": 52, "magnetic_order": "none"}, "run_times": {"this_property": ["Our DFT code, r²SCAN single point with Bader charges (4 atoms, 3,388 k-points): 24 s on 4 vCPUs (AMD EPYC)."]}}